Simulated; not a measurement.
{"formula": "Y2AgZn3", "space_group": "Fmmm", "property": "plasma frequency and Fermi velocity", "method": {"name": "r²SCAN", "program": "The DFT code and BoltzTraP2 26.3.1", "known_error": "In our tests on 28 metals, its plasma frequencies missed the measured ones by 13% in the median and were mostly too high, most of all in the magnets Fe and FeSn, at 1.7 and 2.6 times the measured."}, "notes": ["BoltzTraP2 interpolated the bands from 2574 irreducible k-points. The sums over the Fermi surface are at 300 K, without spin–orbit coupling. The plasma frequency is Drude's, unscreened. All electrons are taken to have one mean free path λ, which isn't calculated. Correlations that make electrons heavier are left out."], "values": {"plasma_frequency_eV": 4.51, "rms_fermi_velocity_1e5_m_per_s": 4.93, "resistivity_times_mean_free_path_1e-16_ohm_m2": 13.2, "lowest_plasma_frequency_eV": 4.01, "highest_plasma_frequency_eV": 5.13, "resistivity_times_mean_free_path_along_best_axis_1e-16_ohm_m2": 9.48, "resistivity_times_mean_free_path_along_worst_axis_1e-16_ohm_m2": 19.2}, "structure": {"cell": {"a": 7.04, "b": 8.954, "c": 15.604}, "sites": [["Y", "8f", 0.25, 0.25, 0.25], ["Y", "8g", 0.2472, 0, 0], ["Ag", "8i", 0, 0, 0.1672], ["Zn", "8i", 0, 0, 0.3368], ["Zn", "16m", 0, 0.2452, 0.4185]], "relaxed_in": "r²SCAN", "starting_structure": "a calculated one from the Alexandria database"}, "ground_state": {"method": "r²SCAN", "program": "dft", "energy_above_hull_meV_per_atom": 27, "magnetic_order": "none"}, "notes_on_the_results": {"notes": ["The plasma frequency is 5.13 eV along a, 4.33 along b and 4.01 along c, with a root mean square of 4.51. On their own k-mesh, these sums have 0.66 states per eV and atom at the Fermi level.", "The resistivity times λ is 9.48 × 10⁻¹⁶ Ω m² along a, 14.2 along b and 19.2 along c, with a harmonic mean of 13.2."]}, "run_times": {"this_property": ["r²SCAN single point with band energies, 10 runs (12 atoms, 189 k-points): from 11 s (bands at 60 k-points) to 52 s (bands at 1,287 k-points) on 16 vCPUs (AMD EPYC), summing to 5.0 min.", "BoltzTraP2, band interpolation and Boltzmann transport, 5 runs (12 atoms): from 5 s (9 bands, 60 irreducible k-points) to 48 s (10 bands, 2,574 irreducible k-points) on 4 vCPUs (AMD EPYC), summing to 82 s.", "Together these used 86 vCPU-minutes."]}}